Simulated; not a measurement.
{"formula": "Ba3(BO3)P", "space_group": "P6_3/mmc", "property": "point defect", "of": {"defect": "O on P's site"}, "method": {"name": "HSE06 supercell at one k-point, with the atoms held where r²SCAN left them after a search in PBEsol, and corrected for its size", "program": "VASP 6.6.1, with our DFT code for the band gap and the permittivities, and pydefect 0.10.1 for the correction", "known_error": "This sort of defect wasn't checked systematically, but donors' levels deeper than 0.1 eV were 0.3 eV from measured ones on average, and anion vacancies' 0.5 eV."}, "notes": ["Charges from +1 to −1 were calculated, in a supercell of 48 atoms whose images lie 9.6 Å apart. There, at one mean-value k-point, away from Γ, VASP relaxed 13 defect structures with PBEsol, and then, with r²SCAN, the best at each charge that the defect held. A relaxation stops, often at its first step in the second functional, once it is predicted to gain under 4 meV more in the first or 8 meV in the second, and that gain is counted. One that runs out of steps may have up to 50 meV left. The size correction (after Kumagai and Oba) uses a static permittivity of 14.5 to 15.4 by axis.", "The remaining notes are on the crystal's structure and ground state.", "The gap in r²SCAN is typically 20 to 30% too narrow, by our tests."], "caution": "Some of these results are doubtful; see the notes after them.", "structure": {"cell": {"a": 5.515, "c": 13.615}, "sites": [["Ba", "2b", 0, 0, 0.25], ["Ba", "4f", "1/3", "2/3", 0.5989], ["B", "2c", "1/3", "2/3", 0.25], ["P", "2a", 0, 0, 0], ["O", "6h", 0.4785, 0.957, 0.25]], "relaxed_in": "r²SCAN", "starting_structure": "a measured one from the Crystallography Open Database"}, "values": {"host_band_gap_eV": 2.27, "stable_charges": [1, 0, -1], "transition_levels": [{"charges": "+1/0", "above_valence_band_eV": 1.37, "below_conduction_band_eV": 0.9}, {"charges": "0/-1", "above_valence_band_eV": 1.97, "below_conduction_band_eV": 0.29}]}, "ground_state": {"method": "r²SCAN", "program": "our DFT code", "energy_above_hull_meV_per_atom": 0, "magnetic_order": "none"}, "notes_on_the_results": {"notes": ["VASP then ran HSE06 on three of the defect's structures and on the perfect cell, with the atoms held. Those are the states that were stable in r²SCAN or might become so, and the hybrid hasn't tested any other charge. The valence-band top is the perfect cell's highest level, moved by r²SCAN's step from its k-point to the true top, and the gap of 2.3 eV is HSE06's by our DFT code.", "As the Fermi level rises through the gap, the defect's charge goes from +1 to 0, then −1. (+1/0) lies 1.37 eV above the valence-band top and 0.90 eV below the conduction-band bottom. (0/−1) lies 1.97 eV above the valence-band top and 0.29 eV below the conduction-band bottom.", "Counting from the valence-band top, the study from r²SCAN's energies, in the same gap, has (+1/0) at 1.34 eV; (0/−1) at 2.00 eV.", "At a charge of +1, it has 4 Ba at 2.71 to 2.86 Å, where P had 8 Ba at 3.40 to 3.46 Å (of which 4 Ba are now 4.29 to 4.47 Å away), and lies 1.2 Å off the site. At a charge of 0, with one unpaired electron and 73% of the atoms' spin on one O and three Ba, it has 4 Ba at 2.55 to 2.84 Å, where P had 8 Ba at 3.40 to 3.46 Å (of which 4 Ba are now 4.60 to 4.85 Å away), and lies 1.8 Å off the site. At a charge of −1, it has 4 Ba at 2.44 to 3.11 Å and 1 B at 2.82 Å, where P had 8 Ba at 3.40 to 3.46 Å (of which 4 Ba are now 3.97 to 5.32 Å away), and lies 2.4 Å off the site.", "At a charge of −1 it has moved so far that it is really an interstitial beside a vacancy. Only the nearest neighbours are listed, so longer bonds may be left out."]}, "run_times": {"this_property": ["Our DFT code, r²SCAN single point (16 atoms, 32 k-points): 7 s on 4 vCPUs (AMD EPYC).", "Our DFT code, HSE06 single point with band energies (16 atoms, 32 k-points, bands at 1 k-point): 40 s on 16 vCPUs (AMD EPYC).", "Our DFT code, r²SCAN single point with band energies (16 atoms, 81 k-points, bands at 4 k-points): 11 s on 4 vCPUs (AMD EPYC).", "Our DFT code, r²SCAN DFPT Γ-point phonons, permittivity and Born charges with their ground state (16 atoms, 50 k-points, further k-points of its own for the field's response): 51 s on 16 vCPUs (AMD EPYC).", "pydefect, finite-size charge corrections, 14 runs: 2 s each on 4 vCPUs, summing to 28 s.", "Its runs, timed or not, include those on the perfect crystal, and the semilocal search for the defect's structures."]}}